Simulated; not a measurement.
{"formula": "Zr4Pd2N", "space_group": "Fd-3m", "property": "optical response and colour of a metal", "method": {"name": "r²SCAN", "program": "dft", "known_error": "In our tests on 21 metals, its reflectance near 633 nm missed the measured one by 4 percentage points in the median, but by 19 to 28 in copper, TiN and AuAl₂, and in an earlier test by 38 in VN."}, "notes": ["The spectrum is that of independent particles, without local fields or spin–orbit coupling. The free electrons' damping isn't calculated, but taken as 0.1 eV. The transitions between bands are smeared by 0.1 eV, and their lifetimes, which would smooth peaks and dips, are left out.", "A reflectance is a flat surface's at normal incidence, and the colour is that of its mirror reflection in daylight. They and ε are means over polarisations. The film is free-standing and has that mean ε, and the sunlight is AM1.5G. The sphere is far smaller than the wavelength, and a value for a range is a mean over photon energy. The dip is the lowest clear local minimum from 390 to 750 nm, and its place is only rough.", "The lowest plasmon is taken as the first energy at which ε₁ rises through zero with an ε₂ under 2, or under 5 if that zero is sharp. The strongest peak of energy loss can lie far higher. Over 8 eV ε₁ often grazes zero, so the plasmon can be many eV wide, and another zero could have counted. Its energy hasn't been tested against measurement."], "values": {"unscreened_plasma_energy_of_free_electrons_eV": 2.05, "lowest_plasmon_eV": 12.91, "interband_onset_eV": null, "reflectance_percent": {"450 nm": 42, "550 nm": 43, "633 nm": 52, "650 nm": 53}, "permittivity_at_633_nm": {"ε1": -1.2, "ε2": 16}, "dip_in_reflectance": {"wavelength_nm": 510, "reflectance_percent": 38}, "interband_ε2": {"0.5 eV": 62, "0.75 eV": 50, "1 eV": 32, "1.25 eV": 30, "1.5 eV": 23, "2 eV": 15, "3 eV": 15, "5 eV": 9.1}, "plasmonic_quality_−ε1/ε2_at_633_nm": 0.07, "colour_CIELAB": {"L*": 72, "a*": 8, "b*": 3, "C*": 8}, "sunlight_absorbed_by_an_opaque_piece_percent": 47, "daylight_through_a_10_nm_film_percent": 34, "absorption_of_a_small_sphere_in_water_um2_per_um3": {"400 to 700 nm": 15, "700 to 1350 nm": 5.5}, "mean_interband_ε2_from_800_to_2500_nm": 39}, "structure": {"origin_choice": 2, "cell": {"a": 12.487}, "sites": [["Zr", "16c", 0, 0, 0], ["Zr", "48f", 0.4441, 0.125, 0.125], ["Pd", "32e", 0.2152, 0.2152, 0.2152], ["N", "16d", 0.5, 0.5, 0.5]], "relaxed_in": "r²SCAN", "starting_structure": "a calculated one from the Materials Project"}, "ground_state": {"method": "r²SCAN", "program": "dft", "energy_above_hull_meV_per_atom": 0, "magnetic_order": "none"}, "notes_on_the_results": {"notes": ["The mean ε₁ first rises through zero at 0.37 eV, but with an ε₂ of 71 that is too damped to count as a plasmon. The lowest zero that is sharp, or has little loss, is the plasmon at 12.91 eV.", "Up to 8 eV, the mean ε₂ of the transitions between bands has local peaks of 15 at 3.6 eV and 7.7 at 6.6 eV. It is already over 1 at 0.3 eV, the lowest energy that is looked at, so no onset is given. A clear window, in which it stays under 1 just above the plasmon, is looked for only where the plasmon lies under 5 eV.", "Between 0.5 and 5 eV, a small sphere of it in water absorbs with its most prominent peak at 2.28 eV, where its cross-section for each volume is 18 μm² per μm³ and ε is 1.7 + 11i. By 5 eV that cross-section has risen further, to 57. The sphere's plasmon needs ε₁ near −3.5 and a small ε₂."]}, "run_times": {"this_property": ["r²SCAN single point with independent-particle optics (28 atoms, 5×5×5 k-mesh, 263 empty bands): 14 min on 16 vCPUs (AMD EPYC)."]}}